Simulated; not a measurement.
{"formula": "Hf5Ru4Pd", "space_group": "P4/mmm", "property": "plasma frequency and Fermi velocity", "method": {"name": "r²SCAN", "program": "The DFT code and BoltzTraP2 26.3.1", "known_error": "In our tests on 28 metals, its plasma frequencies missed the measured ones by 13% in the median and were mostly too high, most of all in the magnets Fe and FeSn, at 1.7 and 2.6 times the measured."}, "notes": ["BoltzTraP2 interpolated the bands from 1995 irreducible k-points. The sums over the Fermi surface are at 300 K, without spin–orbit coupling. The plasma frequency is Drude's, unscreened. All electrons are taken to have one mean free path λ, which isn't calculated. Correlations that make electrons heavier are left out."], "structure": {"cell": {"a": 3.209, "c": 16.645}, "sites": [["Hf", "1a", 0, 0, 0], ["Hf", "2g", 0, 0, 0.1955], ["Hf", "2g", 0, 0, 0.3923], ["Ru", "2h", 0.5, 0.5, 0.0978], ["Ru", "2h", 0.5, 0.5, 0.2945], ["Pd", "1d", 0.5, 0.5, 0.5]], "relaxed_in": "r²SCAN", "starting_structure": "a calculated one from the Alexandria database"}, "values": {"plasma_frequency_eV": 4.04, "rms_fermi_velocity_1e5_m_per_s": 4.8, "resistivity_times_mean_free_path_1e-16_ohm_m2": 15.6, "lowest_plasma_frequency_eV": 3.95, "highest_plasma_frequency_eV": 4.22, "resistivity_times_mean_free_path_along_best_axis_1e-16_ohm_m2": 13.9, "resistivity_times_mean_free_path_along_worst_axis_1e-16_ohm_m2": 16.7}, "ground_state": {"method": "r²SCAN", "program": "dft", "energy_above_hull_meV_per_atom": 32, "magnetic_order": "none"}, "notes_on_the_results": {"notes": ["The plasma frequency is 3.95 eV in the ab plane and 4.22 along c, with a root mean square of 4.04. On their own k-mesh, these sums have 0.46 states per eV and atom at the Fermi level.", "The resistivity times λ is 16.7 × 10⁻¹⁶ Ω m² in the ab plane and 13.9 along c, with a harmonic mean of 15.6."]}, "run_times": {"this_property": ["r²SCAN single point with band energies (10 atoms, 288 k-points, bands at 57 k-points): 26 s on 4 vCPUs (AMD EPYC).", "r²SCAN single point with band energies, 9 runs (10 atoms, 288 k-points): from 13 s (bands at 132 k-points) to 32 s (bands at 320 k-points) on 16 vCPUs (AMD EPYC), summing to 3.6 min.", "BoltzTraP2, band interpolation and Boltzmann transport, 5 runs (10 atoms, 9 bands): from 5 s (57 irreducible k-points) to 32 s (1,995 irreducible k-points) on 4 vCPUs (AMD EPYC), summing to 59 s.", "Together these used 64 vCPU-minutes."]}}